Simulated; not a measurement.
{"formula": "PdP3", "space_group": "Im-3", "property": "vacancy", "of": {"defect": "Pd vacancy", "charge": 0}, "method": {"name": "r²SCAN supercell, relaxed in a fixed cell", "program": "dft", "known_error": "In 25 pure metals the vacancy's energy was 0.3 eV from the measured one on average and up to 1.1 eV off; no alloy or metallic compound was checked, and of magnetic compounds only two oxides, whose O vacancies were 0.3 and 0.9 eV too high."}, "notes": ["It is in a supercell of 64 atoms that repeats every 11.6 Å.", "In the compound the chemical potential of Pd is at most its element's, and wherever it is lower, the vacancy costs less by as much."], "structure": {"cell": {"a": 8.181}, "sites": [["Pd", "8c", 0.25, 0.25, 0.25], ["P", "24g", 0, 0.1346, 0.3638]], "relaxed_in": "r²SCAN", "starting_structure": "a calculated one from the Materials Project"}, "values": {"formation_energy_with_its_atom_put_in_its_element_eV": 2.53, "the_same_with_no_atom_moved_eV": 2.74, "element_as": "fcc Pd (space group Fm-3m, ferromagnetic in r²SCAN, unlike the real metal; the moments lower that metal by about 10 meV per Pd atom)", "change_of_net_moment_muB": 0.0}, "ground_state": {"method": "r²SCAN", "program": "dft", "energy_above_hull_meV_per_atom": 81, "magnetic_order": "none"}, "notes_on_the_results": {"notes": ["Relaxing moves the nearest atoms: 6 P by 0.10 Å inwards.", "A learned potential (PET-OMat) gave DFT its first guess, and found no other low minimum by pushing the atoms around this vacancy."]}, "run_times": {"this_property": ["The learned potential PET-OMat, relaxations of a supercell with a vacancy (63 atoms, 1 defect position): 27 s on 16 vCPUs (AMD EPYC).", "r²SCAN relaxation in a fixed cell, 2 runs (16 k-points): 19 s (64 atoms, 4 steps) and 22 s (63 atoms, 5 steps) on 16 vCPUs (AMD EPYC).", "r²SCAN single point, 4 runs (63 atoms): from 15 s (16 k-points) to 66 s (5×5×5 k-mesh) on 16 vCPUs (AMD EPYC), summing to 2.3 min.", "r²SCAN single point, 2 runs (16 atoms): 9 s (4×4×4 k-mesh) and 27 s (500 k-points) on 4 vCPUs.", "Together these used 57 vCPU-minutes.", "Its runs, timed or not, include those on the perfect crystal, but not any shared ones behind its element's energy."]}}